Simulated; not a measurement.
{"formula": "Ba4PS2", "space_group": "Cmcm", "property": "orbital make-up of the electronic states", "method": {"name": "r²SCAN+rVV10, with Löwdin's projections of the states", "program": "our DFT code", "known_error": "In our tests on 61 crystals, our DFT code and VASP agreed within 0.05 eV on a centre and 1 point on a share nine times in ten, but another choice of orbitals often changes a share by 10 to 60% of itself, and typically moves a centre by 0.1 eV, or by 0.3 for an early metal's d and 0.7 for a metal's p."}, "notes": ["Our DFT code projects the states on free atoms' orbitals, made orthogonal by Löwdin's method, and our own script averages over energy, so counts and shares are approximate.", "A shell's centre is the mean energy of the middle 80% of its filled states, over all its element's atoms, and its marks are the means around their 10% and 90% points. Its count includes its share of the bonds, so a formally empty shell has one too.", "Energies are from the valence-band top, and states are counted down to −17 eV. A shell may have gaps between its marks, so its centre is a mean and needn't be a level. Weight in a distant band can pull a mark far out, and the centre too.", "The shares of the highest filled and the lowest empty state are means over any states that are degenerate with them. Those within 0.3 eV can differ, since a flatter band nearby can outweigh that state.", "The rest of the states lies in shells that aren't named, such as most elements' outer s, or in no orbital, as between the atoms. Most metals' empty p shells aren't projected on, so their neighbours' counts and shares take in part of that weight.", "The empty d shell of Ba is projected on for the shares, and not for the counts.", "The d shell of Ba is wide enough to take in part of the neighbours' states, so its weight in the filled states can be too high.", "These states are calculated without spin–orbit coupling, which would split Ba 5p.", "The remaining notes are on the crystal's structure and ground state.", "r²SCAN+rVV10 can choose the wrong magnetic order, or give one to a crystal that really has none."], "structure": {"cell": {"a": 4.527, "b": 14.703, "c": 15.005}, "sites": [["Ba", "4a", 0, 0, 0], ["Ba", "4c", 0, 0.4573, 0.25], ["Ba", "8f", 0, 0.2754, 0.6275], ["P", "4c", 0, 0.1155, 0.25], ["S", "8f", 0, 0.3655, 0.0585]], "relaxed_in": "r²SCAN+rVV10", "starting_structure": "a calculated one from the Alexandria database"}, "values": {"filled_shells": {"Ba 5p": {"electrons_per_atom": 6.0, "centre_eV": -14.18, "lower_mark_eV": -14.9, "upper_mark_eV": -13.4}, "P 3p": {"electrons_per_atom": 4.9, "centre_eV": -1.81, "lower_mark_eV": -2.2, "upper_mark_eV": -1.5}, "S 3p": {"electrons_per_atom": 5.5, "centre_eV": -3.57, "lower_mark_eV": -4.1, "upper_mark_eV": -3.2}}, "shares_within_0.3_eV_of_the_valence_band_top_percent": {"Ba 5d": 67, "P 3p": 5, "S 3p": 4, "the rest": 25}, "shares_within_0.3_eV_of_the_conduction_band_bottom_percent": {"Ba 5d": 89, "P 3p": 3, "S 3p": 1, "the rest": 6}, "shares_of_the_highest_filled_state_percent": {"Ba 5d": 70, "P 3p": 6, "S 3p": 4, "the rest": 20}, "shares_of_the_lowest_empty_state_percent": {"Ba 5d": 95, "P 3p": 1, "the rest": 4}}, "ground_state": {"method": "r²SCAN+rVV10", "program": "our DFT code", "energy_above_hull_meV_per_atom": 76, "magnetic_order": "antiferromagnetic"}, "notes_on_the_results": {"notes": ["The highest energy at which Ba 5p holds most of the states is −13.70 eV, and the next band begins 0.65 eV above that.", "The remaining notes are on the crystal's structure and ground state.", "Each spin is spread over several atoms or lies between them. The spin density's absolute value adds up to 0.86 μB per formula unit, and the moments within atomic spheres, without their signs, to 0.16. The state that counts as parallel spins has a net moment of 0.97 μB per formula unit. DFT often gives a metal weak moments that the real one lacks, so this one's may not be real."]}, "run_times": {"this_property": ["Our DFT code, r²SCAN+rVV10 single point with density of states, 2 runs (14 atoms, 192 k-points, 676-point k-mesh for the density of states, spin-polarised): 3.7 to 8.7 min each on 16 vCPUs (Intel Xeon).", "Of these, the runs added for the analysis of the shells (methods run: r²SCAN+rVV10) used 59 vCPU-minutes.", "A calculation may also rest on runs that weren't added for it."]}}